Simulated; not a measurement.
{"formula": "VCoIr", "space_group": "P6_3/mmc", "property": "relaxed structure and formation energy", "method": {"name": "r²SCAN", "program": "dft", "known_error": "On magnetic metals in our tests, it missed measured formation enthalpies by 0.08 eV per atom and volumes by 2% on average. Its competing phases and elements may have used one too. Put on one zero, their energies agreed within 0.13 meV per atom in nine of ten, but about one magnetic run in fifty ended in another state."}, "notes": ["A learned potential took the relaxation's first steps, and DFT finished it. No distortion of lower symmetry was looked for, except any that an order of spins or orbitals brings, so the crystal may be unstable against one.", "The values with spin–orbit coupling rest on a further run, with no atom moved and the spins started along c. All the others leave it out.", "The hull is built from a list of measured and predicted phases of these elements, in the same method. Most of those were relaxed by a learned potential and then loosely by DFT, which in a few left the potential's cell as it was.", "In our tests the cohesive energies of 22 transition metals missed by 0.4 eV per atom on average, and a compound carries its elements' errors in proportion.", "The states at the Fermi level are averaged over about 0.1 eV.", "The formation energy is relative to bcc V, ferromagnetic fcc Co (lower in r²SCAN than its usual form) and fcc Ir.", "Our list of phases has no other structure of this formula, so none was compared.", "r²SCAN puts the magnetic metals Cr, Fe and Co too low in energy beside many of their compounds, so one that has been made can seem unstable, most of all where that element is among its competing phases. In our tests, the formation energies of CoSb, Co₂P, Zr₂Co, HfCo₂, FeGe, FeSi and Cr₃Si lay about 0.1 to 0.2 eV per atom above measured ones, but those of Pt's alloys with Cr or Fe (CrPt₃, FePt, FePt₃ and Fe₃Pt) lay about as far below.", "r²SCAN can give a metal moments that are too large, or that the real one lacks, and can choose the wrong order."], "values": {"formation_energy_eV_per_atom": -0.357, "energy_above_hull_meV_per_atom": 47, "cohesive_energy_eV_per_atom": 5.86, "band_gap_eV": 0.0, "states_at_fermi_level_per_eV_per_atom": 0.42, "unenhanced_sommerfeld_coefficient_mJ_per_K2_per_mol_of_atoms": 0.99, "density_g_per_cm3": 13.37, "volume_Å3_per_atom": 12.51, "magnetic_order": "antiferromagnetic", "kind_of_order_is_decided_in_this_method": true, "net_moment_μB_per_formula_unit": 0.0, "formation_energy_with_spin_orbit_eV_per_atom": -0.361, "band_gap_with_spin_orbit_eV": 0.0, "states_at_fermi_level_with_spin_orbit_per_eV_per_atom": 0.39, "dimensions_of_bonding": 3, "is_polar": false, "nearest_neighbours_Å": {"V–Co": 2.35, "Ir–Ir": 2.62}, "neighbours": {"V": "5 Co (3 at 2.35 and 2 at 2.62 Å) and 6 Ir at 2.69 Å", "Co": "5 V (3 at 2.35 and 2 at 2.62 Å) and 6 Ir at 2.69 Å", "Ir": "2 Ir at 2.62 Å, 6 V at 2.69 Å and 6 Co at 2.69 Å"}, "shortest_distances_of_other_pairs_Å": {"V–V": 3.52, "Co–Co": 3.52}, "lowest_mixture_of_other_formulas": [{"formula": "VIr", "space_group": "Cmmm", "share_of_atoms": 0.667, "formation_energy_eV_per_atom": -0.605, "structure_is_from": "the Materials Project"}, {"formula": "Co", "share_of_atoms": 0.333}], "energy_above_that_mixture_meV_per_atom": 47}, "structure": {"cell": {"a": 4.064, "c": 5.248}, "sites": [["V", "2c", "1/3", "2/3", 0.25], ["Co", "2d", "1/3", "2/3", 0.75], ["Ir", "2a", 0, 0, 0]], "relaxed_in": "r²SCAN", "before_relaxation": {"source": "a calculated one from the Alexandria database", "space_group": "P6_3/mmc", "cell": {"a": 4.077, "c": 5.264}, "sites": [["V", "2c", "1/3", "2/3", 0.25], ["Co", "2d", "1/3", "2/3", 0.75], ["Ir", "2a", 0, 0, 0]]}}, "notes_on_the_results": {"notes": ["The relaxed crystal is itself among the listed phases, one from Alexandria."]}, "run_times": {"relaxation_and_ground_state": ["The learned potential PET-OMat, first guess at the structure, which DFT may not use (6 atoms): 8 s on 4 vCPUs (Intel Xeon).", "r²SCAN single point, 4 runs (6 atoms, spin-polarised): from 14 s (180 k-points) to 52 s (800 k-points, light settings) on 4 vCPUs (AMD EPYC), summing to 2.7 min.", "r²SCAN single point (12 atoms, 400 k-points, spin-polarised, light settings): 18 s on 16 vCPUs (AMD EPYC).", "r²SCAN relaxation (6 atoms, 567 k-points, spin-polarised, 6 steps): 22 s on 4 vCPUs (AMD EPYC).", "r²SCAN relaxation (6 atoms, 1,440 k-points, spin-polarised, 4 steps): 16 s on 16 vCPUs (AMD EPYC).", "r²SCAN single point, 7 runs (6 atoms): from 6 s (800 k-points, light settings) to 24 s (1,440 k-points, spin-polarised) on 4 vCPUs (AMD EPYC), summing to 1.8 min.", "r²SCAN single point, 6 runs (12 atoms, spin-polarised, light settings): from 10 s (400 k-points) to 19 s (432 k-points) on 16 vCPUs (AMD EPYC), summing to 94 s.", "r²SCAN single point with band energies (6 atoms, 1,440 k-points, bands at 228 k-points, spin-polarised): 18 s on 16 vCPUs (AMD EPYC).", "r²SCAN single point with density of states (6 atoms, 294 k-points, 2,352-point k-mesh for the density of states, spin-polarised): 25 s on 4 vCPUs (AMD EPYC).", "r²SCAN+SOC single point with density of states (6 atoms, 294 k-points, 2,352-point k-mesh for the density of states): 63 s on 16 vCPUs (AMD EPYC).", "Together these used 77 vCPU-minutes."]}}